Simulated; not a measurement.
{"series": "A molecule breaks one of a surface atom's bonds (the proton's relay: none; the surface: Si(100)-(2×1), with one Br on each dimer atom; the site: 1; the bond: to *Si (a back bond); the atom's end groups: Br₂; the atom's bonds to the solid: 2; the earlier steps: 1 × Br₂)", "what_changes": "the etchant", "about": "These values are gathered from the members' own records, and the series may have further members that aren't given here. A pair of members is compared in the methods that have both. The methods disagree on it if two put it in opposite orders, each by more than any stated margin, and it's otherwise too close to tell if one is within that margin. Signs are counted likewise. A percentage is null where the mean size is within the margin. Agreement between methods doesn't show that they're right.", "quantities": [{"quantity": "the barrier from the lowest earlier minimum on the surface to the saddle, in eV"}, {"quantity": "the largest rise on the whole way from the reactants to the products, any desorption included, in eV"}, {"quantity": "the saddle's energy from the gas, in eV"}, {"quantity": "the adsorption energy, in eV", "methods_and_checks": [{"for": ["Br₂"], "about": "Plane-wave PAW DFT on slabs in the DFT code, with no zero-point terms. A learned potential proposed the structures, r²SCAN+rVV10 converged them, and any other method is a single point on those. Where 17 saddles from the same search were set against experiments, mostly for small molecules on silicon and metals, r²SCAN+rVV10's energy from the gas was off by 0.38 eV on average (70% of their mean size), and too low in 16. Against seven measured activation energies of eliminations from silanes, halodisilanes and germanes in the gas, r²SCAN+rVV10 with zero-point terms was off by 0.18 eV on average (8%), and missed our mark on the changes between like reactions (0.28 eV off, or about 100% of their mean size). On those molecules ωB97M-V (7%) and CCSD(T) (5%) met our marks. The highest step of one atom's removal didn't predict the measured activation energies of eight whole etches of Si and SiO₂, and missed our mark. Three of those, all by halogens or their atoms, had a stage for which no path to a stable product was found, and the other five were off by 0.8 eV on average (about 80%). RPBE has no dispersion term, so can put a state that dispersion binds, as it does a large adsorbed molecule, far too high. The methods' agreement is therefore also counted without it. A value “on a cluster” is a hybrid's on the slab, corrected to the named method on a cluster that is cut from it, and so isn't independent of that hybrid's."}, {"for": ["HBr"], "about": "Plane-wave PAW DFT on slabs in the DFT code, with no zero-point terms. A learned potential proposed the structures, r²SCAN+rVV10 converged them, and any other method is a single point on those. Where 17 saddles from the same search were set against experiments, mostly for small molecules on silicon and metals, r²SCAN+rVV10's energy from the gas was off by 0.38 eV on average (70% of their mean size), and too low in 16. Against seven measured activation energies of eliminations from silanes, halodisilanes and germanes in the gas, r²SCAN+rVV10 with zero-point terms was off by 0.18 eV on average (8%), and missed our mark on the changes between like reactions (0.28 eV off, or about 100% of their mean size). On those molecules ωB97M-V (7%) and CCSD(T) (5%) met our marks. The highest step of one atom's removal didn't predict the measured activation energies of eight whole etches of Si and SiO₂, and missed our mark. Three of those, all by halogens or their atoms, had a stage for which no path to a stable product was found, and the other five were off by 0.8 eV on average (about 80%). RPBE has no dispersion term, so can put a state that dispersion binds, as it does a large adsorbed molecule, far too high. The methods' agreement is therefore also counted without it."}], "members": [{"member": "Br₂", "note": "Its own record lists a doubt. A search for the etchant's first reaction there has a record of its own. One of its site's halogens bridges two atoms. Its path starts after some of the surface's atoms have changed their bonds, whose barrier wasn't calculated. Its layer is crowded, and the value includes that strain or its relief. In its product one of the surface's halogens bridges two atoms.", "r²SCAN+rVV10": -0.32, "HSE06-D3(BJ)": -0.36, "rev-vdW-DF2": -0.3, "ωB97M-V on a cluster": -0.32}, {"member": "HBr", "note": "Its own record lists a doubt. One of its site's halogens bridges two atoms. Its path starts after some of the surface's atoms have changed their bonds, whose barrier wasn't calculated. Its layer is crowded, and the value includes that strain or its relief.", "r²SCAN+rVV10": -0.21, "HSE06-D3(BJ)": -0.24, "rev-vdW-DF2": -0.18, "RPBE": 0.09, "ωB97M-V": -0.21}]}, {"quantity": "the reaction energy, in eV", "methods_and_checks": [{"for": ["Br₂"], "about": "Plane-wave PAW DFT on slabs in the DFT code, with no zero-point terms. A learned potential proposed the structures, r²SCAN+rVV10 converged them, and any other method is a single point on those. Where 17 saddles from the same search were set against experiments, mostly for small molecules on silicon and metals, r²SCAN+rVV10's energy from the gas was off by 0.38 eV on average (70% of their mean size), and too low in 16. Against seven measured activation energies of eliminations from silanes, halodisilanes and germanes in the gas, r²SCAN+rVV10 with zero-point terms was off by 0.18 eV on average (8%), and missed our mark on the changes between like reactions (0.28 eV off, or about 100% of their mean size). On those molecules ωB97M-V (7%) and CCSD(T) (5%) met our marks. The highest step of one atom's removal didn't predict the measured activation energies of eight whole etches of Si and SiO₂, and missed our mark. Three of those, all by halogens or their atoms, had a stage for which no path to a stable product was found, and the other five were off by 0.8 eV on average (about 80%). RPBE has no dispersion term, so can put a state that dispersion binds, as it does a large adsorbed molecule, far too high. The methods' agreement is therefore also counted without it. A value “on a cluster” is a hybrid's on the slab, corrected to the named method on a cluster that is cut from it, and so isn't independent of that hybrid's."}, {"for": ["HBr"], "about": "Plane-wave PAW DFT on slabs in the DFT code, with no zero-point terms. A learned potential proposed the structures, r²SCAN+rVV10 converged them, and any other method is a single point on those. Where 17 saddles from the same search were set against experiments, mostly for small molecules on silicon and metals, r²SCAN+rVV10's energy from the gas was off by 0.38 eV on average (70% of their mean size), and too low in 16. Against seven measured activation energies of eliminations from silanes, halodisilanes and germanes in the gas, r²SCAN+rVV10 with zero-point terms was off by 0.18 eV on average (8%), and missed our mark on the changes between like reactions (0.28 eV off, or about 100% of their mean size). On those molecules ωB97M-V (7%) and CCSD(T) (5%) met our marks. The highest step of one atom's removal didn't predict the measured activation energies of eight whole etches of Si and SiO₂, and missed our mark. Three of those, all by halogens or their atoms, had a stage for which no path to a stable product was found, and the other five were off by 0.8 eV on average (about 80%). RPBE has no dispersion term, so can put a state that dispersion binds, as it does a large adsorbed molecule, far too high. The methods' agreement is therefore also counted without it."}], "members": [{"member": "Br₂", "note": "Its own record lists a doubt. A search for the etchant's first reaction there has a record of its own. One of its site's halogens bridges two atoms. Its path starts after some of the surface's atoms have changed their bonds, whose barrier wasn't calculated. Its layer is crowded, and the value includes that strain or its relief. In its product one of the surface's halogens bridges two atoms.", "r²SCAN+rVV10": -1.23, "HSE06-D3(BJ)": -1.37, "rev-vdW-DF2": -1.02, "RPBE": 0.28, "ωB97M-V on a cluster": -1.56}, {"member": "HBr", "note": "Its own record lists a doubt. One of its site's halogens bridges two atoms. Its path starts after some of the surface's atoms have changed their bonds, whose barrier wasn't calculated. Its layer is crowded, and the value includes that strain or its relief. It's to the lowest product found. The path's own is +0.39 eV in r²SCAN+rVV10. The lowest product also has Si49–Br76 formed, and Si52–Br81 parted, which its energy includes.", "r²SCAN+rVV10": -0.4, "HSE06-D3(BJ)": -0.48, "rev-vdW-DF2": -0.27, "RPBE": 0.53, "ωB97M-V": -0.7}], "agreement": {"margin": 0.03, "all methods but RPBE and ωB97M-V on a cluster": {"on_each_member's_sign": {"agree": 2, "disagree": 0}, "on_each_pair's_order": {"agree": 1, "disagree": 0}}, "all methods": {"on_each_member's_sign": {"agree": 0, "disagree": 2}, "on_each_pair's_order": {"agree": 1, "disagree": 0}}, "HSE06-D3(BJ) against r²SCAN+rVV10": {"on_each_member's_sign": {"agree": 2, "disagree": 0}, "on_each_pair's_order": {"agree": 1, "disagree": 0}, "mean_difference": -0.11, "mean_absolute_difference_as_percent_of_the_mean_size": 13.5, "mean_absolute_difference_in_changes_between_members_as_percent_of_their_mean_size": 7.2}, "rev-vdW-DF2 against r²SCAN+rVV10": {"on_each_member's_sign": {"agree": 2, "disagree": 0}, "on_each_pair's_order": {"agree": 1, "disagree": 0}, "mean_difference": 0.17, "mean_absolute_difference_as_percent_of_the_mean_size": 20.9, "mean_absolute_difference_in_changes_between_members_as_percent_of_their_mean_size": 9.6}, "RPBE against r²SCAN+rVV10": {"on_each_member's_sign": {"agree": 0, "disagree": 2}, "on_each_pair's_order": {"agree": 1, "disagree": 0}, "mean_difference": 1.22, "mean_absolute_difference_as_percent_of_the_mean_size": 149.7, "mean_absolute_difference_in_changes_between_members_as_percent_of_their_mean_size": 69.9}}}]}